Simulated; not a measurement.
{"formula": "Ni9IrGe2", "space_group": "P4/mmm", "property": "orbital make-up of the electronic states", "method": {"name": "r²SCAN, with Löwdin's projections of the states", "program": "our DFT code", "known_error": "In our tests on 61 crystals, our DFT code and VASP agreed within 0.05 eV on a centre and 1 point on a share nine times in ten, but another choice of orbitals often changes a share by 10 to 60% of itself, and typically moves a centre by 0.1 eV, or by 0.3 for an early metal's d and 0.7 for a metal's p."}, "notes": ["Our DFT code projects the states on free atoms' orbitals, made orthogonal by Löwdin's method, and our own script averages over energy, so counts and shares are approximate.", "A shell's centre is the mean energy of the middle 80% of its filled states, over all its element's atoms, and its marks are the means around their 10% and 90% points. Its count includes its share of the bonds, so a formally empty shell has one too.", "Energies are from the Fermi level, and states are counted down to −12 eV, or −17 for Ge 4s and Ge 4p. A shell may have gaps between its marks, so its centre is a mean and needn't be a level. Weight in a distant band can pull a mark far out, and the centre too.", "Densities of states are of both spins, and are converged to about 5%, except beside narrow peaks and in dips. Those at the Fermi level are averaged over about 0.1 eV, so beside a steep edge they take in its tail.", "The rest of the states lies in shells that aren't named, such as most elements' outer s, or in no orbital, as between the atoms. Most metals' empty p shells aren't projected on, so their neighbours' counts and shares take in part of that weight.", "These states are calculated without spin–orbit coupling, which would split Ir 5d.", "The remaining notes are on the crystal's structure and ground state.", "The magnetic orders were compared without spin–orbit coupling, which is strong on Ir, and can change which is lowest.", "r²SCAN can give a metal moments that are too large, or that the real one lacks, and can choose the wrong order."], "structure": {"cell": {"a": 3.562, "c": 10.648}, "sites": [["Ni", "1a", 0, 0, 0], ["Ni", "2e", 0, 0.5, 0.5], ["Ni", "2g", 0, 0, 0.3355], ["Ni", "4i", 0, 0.5, 0.1698], ["Ir", "1c", 0.5, 0.5, 0], ["Ge", "2h", 0.5, 0.5, 0.3361]], "relaxed_in": "r²SCAN", "starting_structure": "a calculated one from the Alexandria database"}, "values": {"filled_shells": {"Ni 3d": {"electrons_per_atom": 8.8, "centre_eV": -2.19, "lower_mark_eV": -4.3, "upper_mark_eV": -0.7}, "Ir 5d": {"electrons_per_atom": 8.0, "centre_eV": -3.59, "lower_mark_eV": -5.7, "upper_mark_eV": -0.6}, "Ge 4s": {"electrons_per_atom": 1.5, "centre_eV": -9.98, "lower_mark_eV": -11.8, "upper_mark_eV": -4.0}, "Ge 4p": {"electrons_per_atom": 3.1, "centre_eV": -4.98, "lower_mark_eV": -7.4, "upper_mark_eV": -2.0}}, "states_at_the_fermi_level_per_eV_per_atom": 0.86, "mean_states_per_eV_per_atom_in_ranges_from_the_fermi_level": {"−1.5 to 0 eV": 1.68, "−0.3 to 0 eV": 0.96, "0 to 0.3 eV": 0.75, "0 to 1.5 eV": 0.57}, "shares_at_the_fermi_level_percent": {"Ni 3d": 80, "Ir 5d": 10, "Ge 4p": 4, "Ge 4s": 1, "the rest": 5}, "states_at_the_fermi_level_per_eV_per_atom_of_its_element": {"Ni 3d": 0.92, "Ir 5d": 1.08, "Ge 4s": 0.041, "Ge 4p": 0.2}}, "ground_state": {"method": "r²SCAN", "program": "our DFT code", "energy_above_hull_meV_per_atom": 43, "magnetic_order": "ferromagnetic"}, "notes_on_the_results": {"notes": ["Within 1.5 eV of the Fermi level the density of states, per eV and atom and averaged over about 0.1 eV, is highest (2.61) at −1.30 eV. Within 1.5 eV of the Fermi level it is lowest (0.30) at the upper end of that range."]}, "run_times": {"this_property": ["Our DFT code, r²SCAN single point with density of states (12 atoms, 400 k-points, 2,268-point k-mesh for the density of states, spin-polarised): 65 s on 16 vCPUs (AMD EPYC)."]}}